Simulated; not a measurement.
{"formula": "Mg3MoO6", "space_group": "R3", "property": "surface energy and band edges", "of": {"face": "(1 0 -1 7)", "terminations": ["O, with half a plane of Mg at 0.33 Å, O at 0.48 Å and O at 1.14 Å beneath it as cut", "O, with half a plane of Mg at 0.41 Å, O at 0.54 Å and MgMoO at 1.27 Å beneath it as cut"]}, "method": {"name": "r²SCAN on a slab", "program": "dft"}, "notes": ["Those differ slightly, which adds to the error of any difference between the runs, and can by itself fail a check.", "The cut isn't flat, but goes round some atoms.", "The cut breaks 22.4 Mg–O (2.00 to 2.22 Å) and 1.7 Mo–O (1.99 Å) bonds per nm², for the two new faces together.", "The slab's two sides differ, so its energy and stress are their means, and any pair of numbers is in the order of the terminations.", "The slab is bare and stoichiometric. A learned potential (PET-OMat) chose its cut.", "The remaining notes are on the crystal's structure and ground state.", "The gap in r²SCAN is typically 20 to 30% too narrow, by our tests."], "caution": "Some of these results are doubtful; see the notes after them.", "values": {"mean_surface_energy_J_per_m2": null, "ionisation_energy_eV": null, "electron_affinity_eV": null}, "structure": {"cell": {"a": 5.125, "c": 13.8}, "sites": [["Mg", "3a", 0, 0, 0], ["Mg", "3a", 0, 0, 0.2163], ["Mg", "3a", 0, 0, 0.505], ["Mo", "3a", 0, 0, 0.7085], ["O", "9b", 0.034, 0.3337, 0.7737], ["O", "9b", 0.0453, 0.6736, 0.2799]], "relaxed_in": "r²SCAN", "starting_structure": "a calculated one from the Alexandria database", "slab": {"atoms": 90, "thickness_A": 16.2, "surface_cell": {"a": 5.13, "b": 11.62, "gamma": 102.7}}}, "ground_state": {"method": "r²SCAN", "program": "dft", "energy_above_hull_meV_per_atom": 44, "magnetic_order": "none"}, "notes_on_the_results": {"notes": ["As cut, the slab has an electric field inside, from a polar cut or from charge that passes between its sides, and it wasn't relaxed. Another termination of this face needn't have one. Such a field tilts a slab's levels, and makes its energy depend on its thickness. So its figures are unreliable, and none is given as a value."], "on_the_method": {"known_error": "None applies, since it gives no value."}}, "run_times": {"this_property": ["The learned potential PET-OMat, first guess at the structure, which DFT may not use (10 atoms): 8 s on 4 vCPUs (Intel Xeon).", "The learned potential PET-OMat, screening and relaxations of candidate slabs, 6 runs (at most 128 atoms): from 2.4 min (1 face) to 12 min (14 faces) on 16 vCPUs, summing to 29 min.", "r²SCAN single point, 2 runs (50 atoms, cell with vacuum): 40 s (16 k-points) and 6.9 min (121 k-points) on 4 vCPUs.", "r²SCAN single point, 13 runs: from 7 s (10 atoms, 96 k-points) to 6.0 min (90 atoms, 9 k-points, cell with vacuum) on 4 vCPUs, summing to 19 min.", "r²SCAN single point, 6 runs: from 4 s (90 atoms, 8 k-points, cell with vacuum) to 9 s (90 atoms, 56 k-points, cell with vacuum) on one H100 GPU, summing to 37 s.", "r²SCAN single point, 2 runs (90 atoms, cell with vacuum): 71 s (9 k-points) and 7.2 min (56 k-points) on 16 vCPUs (Intel Xeon).", "r²SCAN relaxation in a fixed cell, 4 runs (cell with vacuum): from 20 s (40 atoms, 9 k-points, 6 steps) to 86 s (90 atoms, 9 k-points, 7 steps) on 16 vCPUs (AMD EPYC), summing to 2.9 min.", "r²SCAN single point, 5 runs (cell with vacuum): from 12 s (60 atoms, 6 k-points) to 66 s (90 atoms, 16 k-points) on 16 vCPUs (AMD EPYC), summing to 2.5 min.", "r²SCAN single point (40 atoms, 6 k-points, cell with vacuum): 27 s on 4 vCPUs (AMD EPYC).", "r²SCAN single point with band energies, 2 runs (cell with vacuum): 54 s (60 atoms, 12 k-points, bands at 29 k-points) and 1.7 min (90 atoms, 16 k-points, bands at 20 k-points) on 16 vCPUs (AMD EPYC).", "r²SCAN single point with band energies (10 atoms, 98 k-points, bands at 1 k-point): 6 s on 4 vCPUs (AMD EPYC).", "HSE06 single point with band energies (10 atoms, 98 k-points, bands at 4 k-points): 24 s on 16 vCPUs (AMD EPYC).", "HSE06 single point, 2 runs (6 k-points, cell with vacuum): 51 s (40 atoms) and 1.7 min (60 atoms) on 16 vCPUs (AMD EPYC).", "r²SCAN single point with band energies (10 atoms, 4×4×4 k-mesh, bands at 1 k-point): 6 s on 4 vCPUs (Intel Xeon 6975P-C).", "Together these used 15 vCPU-hours and 37 s of an H100.", "These runs were for 6 cuts of its faces together."]}}